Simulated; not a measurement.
{"formula": "ScZnGa", "space_group": "P6_3/mmc", "property": "orbital make-up of the electronic states", "method": {"name": "r²SCAN, with Löwdin's projections of the states", "program": "our DFT code", "known_error": "In our tests on 61 crystals, our DFT code and VASP agreed within 0.05 eV on a centre and 1 point on a share nine times in ten, but another choice of orbitals often changes a share by 10 to 60% of itself, and typically moves a centre by 0.1 eV, or by 0.3 for an early metal's d and 0.7 for a metal's p."}, "notes": ["Our DFT code projects the states on free atoms' orbitals, made orthogonal by Löwdin's method, and our own script averages over energy, so counts and shares are approximate.", "A shell's centre is the mean energy of the middle 80% of its filled states, over all its element's atoms, and its marks are the means around their 10% and 90% points. Its count includes its share of the bonds, so a formally empty shell has one too.", "In our tests against measurement (in arXiv:1505.05245 and arXiv:2007.11150), r²SCAN put the d states of Zn and Cd 1.6 to 3.2 eV too high.", "Energies are from the Fermi level, and states are counted down to −17 eV. A shell may have gaps between its marks, so its centre is a mean and needn't be a level. Weight in a distant band can pull a mark far out, and the centre too.", "Densities of states are of both spins, and are converged to about 5%, except beside narrow peaks and in dips. Those at the Fermi level are averaged over about 0.1 eV, so beside a steep edge they take in its tail.", "The rest of the states lies in shells that aren't named, such as most elements' outer s, or in no orbital, as between the atoms. Most metals' empty p shells aren't projected on, so their neighbours' counts and shares take in part of that weight.", "The d shell of Sc is wide enough to take in part of the neighbours' states, so its weight in the filled states and at the Fermi level can be too high."], "caution": "The crystal's structure or ground state is in some doubt; see the notes after the results.", "structure": {"cell": {"a": 4.273, "c": 6.563}, "sites": [["Sc", "2a", 0, 0, 0], ["Zn", "2c", "1/3", "2/3", 0.25], ["Ga", "2d", "1/3", "2/3", 0.75]], "relaxed_in": "r²SCAN", "starting_structure": "a calculated one from the Alexandria database"}, "values": {"filled_shells": {"Sc 3d": {"electrons_per_atom": 2.0, "centre_eV": -1.76, "lower_mark_eV": -5.9, "upper_mark_eV": -0.2}, "Zn 3d": {"electrons_per_atom": 9.9, "centre_eV": -7.56, "lower_mark_eV": -7.9, "upper_mark_eV": -7.2}, "Ga 4s": {"electrons_per_atom": 1.3, "centre_eV": -6.84, "lower_mark_eV": -8.9, "upper_mark_eV": -3.2}, "Ga 4p": {"electrons_per_atom": 3.1, "centre_eV": -2.54, "lower_mark_eV": -6.3, "upper_mark_eV": -0.6}}, "states_at_the_fermi_level_per_eV_per_atom": 0.61, "mean_states_per_eV_per_atom_in_ranges_from_the_fermi_level": {"−1.5 to 0 eV": 0.5, "−0.3 to 0 eV": 0.64, "0 to 0.3 eV": 0.4, "0 to 1.5 eV": 0.38}, "shares_at_the_fermi_level_percent": {"Sc 3d": 70, "Ga 4p": 20, "Zn 3d": 1, "Ga 4s": 1, "the rest": 9}, "states_at_the_fermi_level_per_eV_per_atom_of_its_element": {"Sc 3d": 1.26, "Zn 3d": 0.026, "Ga 4s": 0.01, "Ga 4p": 0.36}}, "ground_state": {"method": "r²SCAN", "program": "our DFT code", "energy_above_hull_meV_per_atom": 41, "magnetic_order": "none"}, "notes_on_the_results": {"notes": ["Within 1.5 eV of the Fermi level the density of states, per eV and atom and averaged over about 0.1 eV, is highest (0.65) at −0.10 eV. It stays above half of that from −2.53 to +1.13 eV, which reaches beyond those 1.5 eV. Within 1.5 eV of the Fermi level it is lowest (0.31) at +1.20 eV.", "The remaining notes are on the crystal's structure and ground state.", "The crystal lies 41 meV per atom above another structure of this formula, one from our own calculations in space group P6_3mc."]}, "run_times": {"this_property": ["Our DFT code, r²SCAN single point with density of states (6 atoms, 600 k-points, 3,240-point k-mesh for the density of states): 23 s on 4 vCPUs (AMD EPYC)."]}}